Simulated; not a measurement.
{"formula": "Li2Sr3Si2", "space_group": "Pbcm", "property": "band gap", "method": {"name": "HSE06, without phonons or spin–orbit coupling, but for the values that name the coupling", "program": "dft", "known_error": "In our tests on 27 semiconductors to which it gave under 1 eV, HSE06 missed the measured gap by 0.2 eV on average."}, "structure": {"cell": {"a": 5.976, "b": 8.553, "c": 14.706}, "sites": [["Li", "8e", 0.1073, 0.0361, 0.0843], ["Sr", "4d", 0.1595, 0.7432, 0.25], ["Sr", "8e", 0.387, 0.1179, 0.6086], ["Si", "4c", 0.8433, 0.25, 0], ["Si", "4d", 0.3226, 0.0953, 0.25]], "relaxed_in": "r²SCAN", "starting_structure": "a calculated one from the Alexandria database"}, "values": {"band_gap_eV": 0.71, "gap_type": "direct", "valence_top_at": "Γ", "conduction_bottom_at": "Γ", "least_direct_gap_eV": 0.71, "band_gap_with_spin_orbit_eV": 0.71}, "ground_state": {"method": "r²SCAN", "program": "dft", "energy_above_hull_meV_per_atom": 16, "band_gap_eV": 0.59, "magnetic_order": "none"}, "notes_on_the_results": {"notes": ["Spin–orbit coupling doesn't change the gap in r²SCAN on this structure, and so is taken not to change HSE06's."]}, "run_times": {"this_property": ["HSE06 single point with band energies (28 atoms, 18 k-points, bands at 7 k-points): 28 s on 32 vCPUs (Intel Xeon).", "r²SCAN+SOC single point with band energies (28 atoms, 24 k-points, with a search for the band edges over many further k-points): 29 s on 16 vCPUs (Intel Xeon).", "Together these used 23 vCPU-minutes.", "Of these, the runs added for a study of the band edges with spin–orbit coupling (methods run: r²SCAN+SOC) used 7.7 vCPU-minutes.", "A calculation may also rest on runs that weren't added for it."]}}